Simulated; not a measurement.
{"formula": "Sc2FePt", "space_group": "P4/mmm", "property": "orbital make-up of the electronic states", "method": {"name": "r²SCAN, with Löwdin's projections of the states", "program": "our DFT code", "known_error": "In our tests on 61 crystals, our DFT code and VASP agreed within 0.05 eV on a centre and 1 point on a share nine times in ten, but another choice of orbitals often changes a share by 10 to 60% of itself, and typically moves a centre by 0.1 eV, or by 0.3 for an early metal's d and 0.7 for a metal's p."}, "notes": ["Our DFT code projects the states on free atoms' orbitals, made orthogonal by Löwdin's method, and our own script averages over energy, so counts and shares are approximate.", "A shell's centre is the mean energy of the middle 80% of its filled states, over all its element's atoms, and its marks are the means around their 10% and 90% points. Its count includes its share of the bonds, so a formally empty shell has one too.", "Energies are from the Fermi level, and states are counted down to −12 eV, or −17 for Sc 3d. A shell may have gaps between its marks, so its centre is a mean and needn't be a level. Weight in a distant band can pull a mark far out, and the centre too.", "Densities of states are of both spins, and are converged to about 5%, except beside narrow peaks and in dips. Those at the Fermi level are averaged over about 0.1 eV, so beside a steep edge they take in its tail.", "The rest of the states lies in shells that aren't named, such as most elements' outer s, or in no orbital, as between the atoms. Most metals' empty p shells aren't projected on, so their neighbours' counts and shares take in part of that weight.", "The d shell of Sc is wide enough to take in part of the neighbours' states, so its weight in the filled states and at the Fermi level can be too high.", "These states are calculated without spin–orbit coupling, which would split Pt 5d.", "The remaining notes are on the crystal's structure and ground state.", "r²SCAN puts the magnetic metals Cr, Fe and Co too low in energy beside many of their compounds, so one that has been made can seem unstable, most of all where that element is among its competing phases.", "r²SCAN can give a metal moments that are too large, or that the real one lacks, and can choose the wrong order."], "structure": {"cell": {"a": 3.231, "c": 6.569}, "sites": [["Sc", "2g", 0, 0, 0.247], ["Fe", "1c", 0.5, 0.5, 0], ["Pt", "1d", 0.5, 0.5, 0.5]], "relaxed_in": "r²SCAN", "starting_structure": "a calculated one from the Alexandria database"}, "values": {"filled_shells": {"Sc 3d": {"electrons_per_atom": 1.9, "centre_eV": -2.12, "lower_mark_eV": -4.5, "upper_mark_eV": -0.3}, "Fe 3d": {"electrons_per_atom": 6.8, "centre_eV": -2.09, "lower_mark_eV": -3.3, "upper_mark_eV": -0.4}, "Pt 5d": {"electrons_per_atom": 9.0, "centre_eV": -3.79, "lower_mark_eV": -4.8, "upper_mark_eV": -2.3}}, "states_at_the_fermi_level_per_eV_per_atom": 0.94, "mean_states_per_eV_per_atom_in_ranges_from_the_fermi_level": {"−1.5 to 0 eV": 0.9, "−0.3 to 0 eV": 0.91, "0 to 0.3 eV": 0.77, "0 to 1.5 eV": 0.74}, "shares_at_the_fermi_level_percent": {"Fe 3d": 47, "Sc 3d": 30, "Pt 5d": 5, "the rest": 18}, "states_at_the_fermi_level_per_eV_per_atom_of_its_element": {"Sc 3d": 0.56, "Fe 3d": 1.76, "Pt 5d": 0.18}}, "ground_state": {"method": "r²SCAN", "program": "our DFT code", "energy_above_hull_meV_per_atom": 141, "magnetic_order": "ferromagnetic"}, "notes_on_the_results": {"notes": ["Within 1.5 eV of the Fermi level the density of states, per eV and atom and averaged over about 0.1 eV, is highest (1.18) at −1.05 eV. It stays above half of that from −1.43 to +0.38 eV. Within 1.5 eV of the Fermi level it is lowest (0.48) at the lower end of that range."]}, "run_times": {"this_property": ["Our DFT code, r²SCAN single point with density of states (4 atoms, 726 k-points, 4,000-point k-mesh for the density of states, spin-polarised): 1.7 min on 4 vCPUs (Intel Xeon)."]}}